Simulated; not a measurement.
{"material": "Ta₂C on 4H-SiC(000-1)", "family": "contacts to silicon carbide", "design": {"semiconductor": "4H-SiC", "face": "(000-1)", "contact": "Ta2C"}, "name": "Ta₂C on 4H-SiC(000-1)", "semiconductor": "4H-SiC", "semiconductor_face": "(000-1)", "contact": "Ta2C", "contact_structure": "relaxed from COD 8101059", "contact_space_group": "P-3m1", "spin": "none, so any magnetic order is left out", "terminating_element": null, "segregated_element": null, "method": "Periodic cells of alternating semiconductor and contact, each with two interfaces and its own orientation of the contact, which takes the strain. The learned potential PET-MAD chose each cell's endings and arrangement. Our DFT code then relaxed all but the semiconductor's middle in r²SCAN (PAW, 480 eV). A barrier joins r²SCAN's Fermi level to the bulk's HSE06 band edges through the electrostatic potential in that middle, with spin–orbit coupling in the valence edge. It is the named face's, and the interface energy is the mean of that face's and the opposite one's. The interface energy is against the bulk semiconductor and the strained contact, whose strain energy is the learned potential's, at the chemical potentials given, which are in the middle of any range that is left free, and against the pure element for any added atoms. That with no reservoir has each cell at the potentials that favour it least, of those that the two crystals allow. A relaxation has settled once its forces are under 0.12 eV/Å and the next step promises under 0.03 eV, or once they are under 0.35 eV/Å and two steps have gained under 0.03 eV.", "check_against_measurements": {"summary": "This method failed its comparison with measurements on such contacts. Against 8 published barriers of cleanly laid or reacted contacts on bare 6H-SiC, it was 0.39 eV off (root mean square), and 0.18 eV too high on average. Seven more, on oxygen-covered 3C-SiC, were 0.71 eV too low. Over all 15, the difference between two contacts was 0.51 eV off, which is worse than the 0.41 eV of predicting none, and had the right sign in only 12 of 23 pairs that differ by 0.2 eV or more. Most compounds, and interface energies, are unchecked. The calculated gaps are 0.11 to 0.14 eV under the measured ones in Hara's thesis (Kyoto University). So these values are this method's, and aren't known to be a real contact's.", "properties": {}}, "notes": ["with one cell, the barrier is that of the arrangement found, and another search could give a different one", "on this polar face the barrier is rough, as the potential's slope in the semiconductor's middle is followed in a straight line to the face", "every interface is clean and at 0 K; the search lets the outer 3 to 4 Å of each crystal mix, which for a reactive metal can take up most or all of the contact, as that may be only 11 Å thick", "the search is short and can miss the lowest arrangement, and the barriers have no image lowering or band bending", "the k-mesh is shifted to leave out the zone's centre, so states at a band's very edge aren't sampled; a negative barrier means that the Fermi level lies in the band, and its size is rough", "VASP supplied the band edges' small steps from the k-mesh to the true extrema, and the spin–orbit shift", "the search could add or remove outer atoms, so the element that meets the contact needn't be the one that usually ends this face"], "electron_barrier_eV": 0.19, "hole_barrier_eV": 2.94, "hse06_band_gap_eV": 3.14, "interface_energy_J_per_m2": 1.34, "interface_energy_with_no_reservoir_J_per_m2": 1.69, "values_are": "means over the cells", "cells_without_a_result": 0, "barrier_standard_error_eV": 0.27, "barrier_standard_error_is": "from the 0.27 eV by which such a contact's cells usually scatter", "chemical_potentials_against_the_elements_eV": {"Si": -0.36, "C": -0.36, "Ta": -0.92}, "cells": [{"contact_face": "(0001)", "contact_strains_percent": [-1.1, -1.1], "area_angstrom2": 24.6, "formula": "C33Si27Ta18", "electron_barrier_eV": 0.19, "hole_barrier_eV": 2.94, "interface_energy_J_per_m2": 1.34, "rough_electron_barrier_at_the_opposite_face_eV": 0.11, "k_mesh": [6, 6, 1], "largest_force_eV_per_angstrom": 0.073, "relaxation_settled": true, "thickest_mixed_layer_angstrom": 0.0, "contact_atoms": 27, "contact_atoms_over_3.6_angstrom_from_the_semiconductors": 18, "structure_from_the_learned_potential": {"lattice_angstrom": [[4.614, 2.664, 0.0], [-4.614, 2.664, 0.0], [0.009, 1.773, 36.6]], "species": ["Ta", "Ta", "Ta", "C", "C", "C", "Ta", "Ta", "Ta", "Si", "Si", "Si", "C", "C", "C", "Si", "Si", "Si", "C", "C", "C", "Si", "Si", "Si", "C", "C", "C", "Si", "Si", "Si", "C", "C", "C", "Si", "Si", "Si", "C", "C", "C", "Si", "Si", "Si", "C", "C", "C", "Si", "Si", "Si", "C", "C", "C", "Si", "Si", "Si", "C", "C", "C", "Si", "Si", "Si", "Ta", "Ta", "Ta", "C", "C", "C", "Ta", "Ta", "Ta", "Ta", "Ta", "Ta", "C", "C", "C", "Ta", "Ta", "Ta"], "cartesian_positions_angstrom": [[0.002, 1.783, -14.981], [1.54, 4.446, -14.981], [-1.536, 4.446, -14.981], [1.539, 2.67, -13.746], [-1.537, 2.67, -13.746], [0.001, 5.333, -13.746], [-0.002, 3.557, -12.435], [-3.077, 3.557, -12.435], [-1.539, 0.894, -12.435], [-1.537, 2.665, -10.357], [0.001, 5.329, -10.357], [1.539, 2.665, -10.357], [-3.076, 3.553, -9.768], [-0.0, 3.553, -9.768], [-1.537, 0.889, -9.768], [-3.074, 3.554, -7.861], [0.002, 3.554, -7.861], [-1.536, 0.89, -7.861], [0.002, 1.778, -7.264], [-1.536, 4.442, -7.263], [1.54, 4.442, -7.263], [0.0, 1.777, -5.348], [1.538, 4.441, -5.348], [-1.538, 4.441, -5.347], [1.538, 0.889, -4.732], [-1.538, 0.89, -4.731], [-0.0, 3.552, -4.732], [1.538, 0.888, -2.832], [-1.538, 0.888, -2.832], [0.0, 3.552, -2.832], [-1.538, 2.664, -2.209], [0.0, 0.0, -2.209], [1.538, 2.664, -2.209], [-1.538, 2.664, -0.315], [0.0, 0.0, -0.315], [1.538, 2.664, -0.315], [1.538, 0.888, 0.315], [-1.538, 0.888, 0.315], [0.0, 3.552, 0.315], [1.538, 0.888, 2.203], [-1.538, 0.888, 2.203], [0.0, 3.552, 2.203], [0.0, 1.776, 2.826], [1.538, 4.44, 2.826], [-1.538, 4.44, 2.826], [0.0, 1.775, 4.714], [1.538, 4.438, 4.714], [-1.537, 4.439, 4.714], [1.538, 0.887, 5.358], [-1.538, 0.887, 5.358], [0.0, 3.55, 5.358], [-1.537, 0.885, 7.234], [1.538, 0.885, 7.234], [0.0, 3.549, 7.234], [0.0, -0.003, 7.869], [-1.538, 2.661, 7.869], [1.538, 2.66, 7.868], [0.003, 0.002, 9.736], [-1.535, 2.665, 9.736], [1.541, 2.665, 9.736], [-3.07, 3.553, 11.68], [-1.532, 0.889, 11.68], [0.006, 3.553, 11.68], [0.005, 1.775, 12.952], [-1.533, 4.439, 12.952], [-3.071, 1.775, 12.952], [-4.609, 2.661, 14.212], [1.543, 2.661, 14.212], [-1.533, 2.661, 14.212], [1.545, 0.89, 16.652], [-1.531, 0.89, 16.652], [0.007, 3.553, 16.652], [3.082, 1.777, 17.92], [0.006, 1.777, 17.92], [-3.07, 1.777, 17.92], [-1.532, 2.663, 19.192], [0.006, -0.001, 19.192], [1.544, 2.663, 19.192]]}, "structure_relaxed_in_r2scan": {"lattice_angstrom": [[4.614, 2.664, 0.0], [-4.614, 2.664, 0.0], [0.002, 1.764, 36.595]], "species": ["Ta", "Ta", "Ta", "C", "C", "C", "Ta", "Ta", "Ta", "Si", "Si", "Si", "C", "C", "C", "Si", "Si", "Si", "C", "C", "C", "Si", "Si", "Si", "C", "C", "C", "Si", "Si", "Si", "C", "C", "C", "Si", "Si", "Si", "C", "C", "C", "Si", "Si", "Si", "C", "C", "C", "Si", "Si", "Si", "C", "C", "C", "Si", "Si", "Si", "C", "C", "C", "Si", "Si", "Si", "Ta", "Ta", "Ta", "C", "C", "C", "Ta", "Ta", "Ta", "Ta", "Ta", "Ta", "C", "C", "C", "Ta", "Ta", "Ta"], "cartesian_positions_angstrom": [[0.001, 1.768, -15.033], [1.539, 4.432, -15.033], [-1.537, 4.432, -15.033], [1.538, 2.659, -13.793], [-1.537, 2.659, -13.794], [0.001, 5.322, -13.793], [0.0, 3.549, -12.502], [-3.076, 3.549, -12.502], [-1.538, 0.886, -12.502], [-1.538, 2.665, -10.392], [0.0, 5.329, -10.392], [1.538, 2.665, -10.392], [-3.075, 3.553, -9.749], [0.0, 3.553, -9.749], [-1.538, 0.889, -9.749], [-3.076, 3.552, -7.867], [-0.0, 3.552, -7.867], [-1.538, 0.888, -7.867], [-0.0, 1.776, -7.247], [-1.538, 4.44, -7.248], [1.538, 4.44, -7.248], [-0.0, 1.777, -5.35], [1.538, 4.441, -5.351], [-1.538, 4.441, -5.351], [1.538, 0.889, -4.722], [-1.538, 0.889, -4.722], [0.0, 3.553, -4.721], [1.538, 0.888, -2.832], [-1.538, 0.888, -2.832], [0.0, 3.552, -2.832], [-1.538, 2.664, -2.209], [0.0, 0.0, -2.209], [1.538, 2.664, -2.209], [-1.538, 2.664, -0.315], [0.0, 0.0, -0.315], [1.538, 2.664, -0.315], [1.538, 0.888, 0.315], [-1.538, 0.888, 0.315], [0.0, 3.552, 0.315], [1.538, 0.888, 2.203], [-1.538, 0.888, 2.203], [0.0, 3.552, 2.203], [0.0, 1.776, 2.826], [1.538, 4.44, 2.826], [-1.538, 4.44, 2.826], [0.0, 1.777, 4.722], [1.539, 4.441, 4.722], [-1.537, 4.441, 4.722], [1.538, 0.89, 5.357], [-1.537, 0.889, 5.357], [0.001, 3.553, 5.357], [-1.538, 0.89, 7.247], [1.537, 0.89, 7.247], [-0.001, 3.553, 7.247], [-0.0, 0.002, 7.862], [-1.539, 2.666, 7.863], [1.538, 2.666, 7.862], [0.0, 0.003, 9.746], [-1.537, 2.666, 9.746], [1.538, 2.666, 9.746], [-3.075, 3.55, 11.644], [-1.538, 0.886, 11.644], [0.0, 3.55, 11.644], [0.001, 1.775, 12.925], [-1.537, 4.439, 12.925], [-3.075, 1.775, 12.925], [-4.613, 2.665, 14.17], [1.539, 2.665, 14.17], [-1.537, 2.665, 14.17], [1.539, 0.875, 16.603], [-1.537, 0.875, 16.603], [0.001, 3.539, 16.603], [3.077, 1.764, 17.868], [0.001, 1.764, 17.868], [-3.075, 1.764, 17.868], [-1.537, 2.652, 19.133], [0.001, -0.012, 19.133], [1.539, 2.652, 19.133]]}}], "notes_on_the_results": {"notes": ["the search could add or remove atoms at the chemical potentials given, as if from a reservoir, and the interface energy includes what that gained; had the two crystals been their only source, with pure elements left over, the same cells would give 1.69 J/m², or less if those elements reacted in turn"]}, "run_times": ["structure search with the learned potential PET-MAD, 2 runs (78 to 181 atoms): 494 to 1,158 s each on 16 vCPUs (AMD EPYC).", "r²SCAN relaxation in our DFT code (78 atoms): 69 s on 16 vCPUs (AMD EPYC).", "r²SCAN single point in our DFT code (78 atoms): 130 s on 16 vCPUs (AMD EPYC)."]}